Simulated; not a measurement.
{"formula": "Co2SiO4", "space_group": "Fd-3m", "property": "lattice thermal conductivity", "of": {"temperature_K": 300}, "method": {"name": "the phonons' Boltzmann equation with three-phonon, four-phonon and isotope scattering but none by spins, and wave-like tunnelling between branches, on forces from r²SCAN+U", "program": "The DFT code, phono3py 4.13 and FourPhonon 1.3, with our own scripts for the force constants", "known_error": "In our test of r²SCAN near 300 K on 44 crystals that are bonded in three dimensions, it lay typically 13% above single crystals' measured values and 50% above polycrystals', and one in ten was off by a factor of 2. None of those was a metal or a magnet, or held hydrogen."}, "notes": ["The crystal is taken as perfectly ordered, and any mixing of its elements on one kind of site, as in a solid solution, would usually lower the conductivity, and greatly if their masses differ widely.", "The conductivity is a mean over directions, for the perfect lattice as it is at 0 K, whether or not that survives to this temperature.", "The force constants were fitted to the forces in 44 randomly displaced supercells, with Born charges found by perturbation theory with PBEsol+U, on the crystal as relaxed in that, with a U of 3.32 eV on Co.", "The strongest bonds set the cubic forces' share, which says little of a loosely held atom.", "The carriers' medians are weighted by the heat that each mode carries, and that of the free path needn't be the product of the other two. These medians follow whichever modes still carry the heat, so more scattering can raise them.", "Branches are counted from the lowest at each wavevector.", "The phonons' mesh has 729 wavevectors, and a listed mode's share of the heat is that of all its equivalent wavevectors together. The modes nearest Γ also stand for the longer waves that the mesh misses, so their shares, and those of the lowest frequencies, depend on the mesh.", "Tunnelling between branches is in the conductivity, and is left out of the shares of the heat and of the medians.", "The grains' walls are taken to scatter every phonon.", "The heat capacity and the diffusivity too are the vibrations' alone.", "Wavevectors q are in the reciprocal axes of the conventional cell.", "The remaining notes are on the crystal's structure and ground state.", "In our tests on oxides, the gap in r²SCAN with a U missed measured ones by 0.5 eV on average, and was about as often too wide as too narrow.", "r²SCAN+U can choose the wrong magnetic order, or give one to a crystal that really has none."], "caution": "Some of these results are doubtful; see the notes after them.", "values": {"conductivity_W_per_m_K": 18, "isotopically_pure_conductivity_W_per_m_K": 19, "conductivity_in_100_nm_grains_W_per_m_K": 10, "frequency_below_which_heat_is_carried_in_100_nm_grains_cm-1": {"50%": 121, "90%": 286}, "percent_of_heat_by_the_lowest_three_branches_in_100_nm_grains": 67, "lattice_thermal_diffusivity_mm2_per_s": 6.1, "isochoric_heat_capacity_MJ_per_m3_K": 3.04, "heat_carriers": {"median_free_path_nm": 74, "median_speed_km_per_s": 4.0, "median_lifetime_ps": 15, "percent_of_heat_capacity_that_carries_half_the_heat": 0.94}, "frequency_below_which_heat_is_carried_cm-1": {"50%": 95, "90%": 212}, "percent_of_heat_by_frequency_cm-1": {"0 to 50": 12, "50 to 100": 43, "100 to 150": 24, "150 to 200": 9, "200 to 250": 4, "250 to 300": 2, "300 to 350": 2, "over 350": 3}, "percent_of_heat_by_branch": {"1": 24, "2": 31, "3": 25, "4": 1, "5": 1, "6": 2, "7 to 42": 15}, "modes_that_carry_the_most_heat": [{"branch": 3, "at": "q = (1/9, 1/9, 1/9)", "equivalent_wavevectors": 8, "frequency_cm-1": 62, "speed_km_per_s": 7.8, "lifetime_ps": 56, "percent_of_heat": 11.5}, {"branch": 3, "at": "q = (2/9, 2/9, 0)", "equivalent_wavevectors": 12, "frequency_cm-1": 100, "speed_km_per_s": 7.3, "lifetime_ps": 20, "percent_of_heat": 4.0}, {"branch": 1, "at": "q = (2/9, 0, 0)", "equivalent_wavevectors": 6, "frequency_cm-1": 38, "speed_km_per_s": 4.1, "lifetime_ps": 86, "percent_of_heat": 3.5}, {"branch": 2, "at": "q = (2/9, 0, 0)", "equivalent_wavevectors": 6, "frequency_cm-1": 38, "speed_km_per_s": 4.1, "lifetime_ps": 86, "percent_of_heat": 3.5}, {"branch": 2, "at": "q = (4/9, 2/9, 0)", "equivalent_wavevectors": 24, "frequency_cm-1": 84, "speed_km_per_s": 4.0, "lifetime_ps": 31, "percent_of_heat": 3.2}, {"branch": 1, "at": "q = (1/3, 1/9, 1/9)", "equivalent_wavevectors": 24, "frequency_cm-1": 62, "speed_km_per_s": 4.0, "lifetime_ps": 29, "percent_of_heat": 3.2}, {"branch": 2, "at": "q = (2/9, 2/9, 0)", "equivalent_wavevectors": 12, "frequency_cm-1": 54, "speed_km_per_s": 4.2, "lifetime_ps": 46, "percent_of_heat": 3.2}, {"branch": 3, "at": "q = (1/3, 1/9, 1/9)", "equivalent_wavevectors": 24, "frequency_cm-1": 116, "speed_km_per_s": 7.2, "lifetime_ps": 8.6, "percent_of_heat": 3.1}], "heat_capacity_weighted_anharmonic_linewidth_percent_of_frequency": 1.2, "cubic_forces_at_classical_thermal_displacements_percent_of_harmonic": 15, "four_phonon_percent_of_heat_carrying_phonons_scattering": 5, "tunnelling_percent_of_conductivity": 3}, "structure": {"origin_choice": 2, "cell": {"a": 8.152}, "sites": [["Co", "16c", 0, 0, 0], ["Si", "8b", 0.375, 0.375, 0.375], ["O", "32e", 0.2578, 0.2578, 0.2578]], "relaxed_in": "r²SCAN+U (U = 2.3 eV on Co)", "starting_structure": "a calculated one from the Materials Project"}, "ground_state": {"method": "r²SCAN+U", "program": "dft", "energy_above_hull_meV_per_atom": 25, "magnetic_order": "ferromagnetic", "kind_of_order_is_decided_in_this_method": false}, "notes_on_the_results": {"notes": ["The forces are those of the ferromagnetic state that was calculated, at 0 K. Its spins or orbitals then have less symmetry than the crystal, so the fit averages the force constants over their domains, and misses the harmonic forces by 3.8%. Heat that the spins carry is left out, and so is their scattering of phonons. That scattering would lower the lattice's part, above all where the spins are disordered. In our test at 300 K, MnF₂, MnO and MnTe, and NiO and Fe₂O₃ with a U, came out at 0.7 to 1.4 times their measured conductivities, but Cr₂O₃ at 3.4 times.", "The conductivity would be 5% higher without four-phonon scattering, and unchanged in the relaxation-time approximation.", "Our own correction for the longest sound waves, which phono3py's mesh samples poorly, gives 13% of the conductivity.", "Tunnelling isn't calculated again for the mean values without four-phonon scattering, with one isotope of each element and in grains, but is held at 0.52 W/(m K).", "By the fitted force constants, the lowest optical mode at Γ is 150 cm⁻¹, with 94% of its kinetic energy on Co; and the lowest mode of the waves that double the cell, at L, is 134 cm⁻¹, moving the atoms mostly across the wavevector, with 59% of its kinetic energy on Co, 26% on O and 15% on Si.", "A separate calculation of its harmonic spectrum, by frozen waves, found no imaginary mode at its own wavevectors.", "The remaining notes are on the crystal's structure and ground state.", "The crystal lies 25 meV per atom above another structure of this formula, one from the Materials Project in space group Pnma.", "The magnetic order is undecided, since the lowest states are too close to rank with confidence.", "The gap depends on the order: in r²SCAN+U and on the same k-points, another state, with opposed spins and no net moment, has a gap that is 0.07 eV wider."]}, "run_times": {"this_property": ["Drawing of randomly displaced supercells: 1 s on 4 vCPUs (AMD EPYC).", "r²SCAN+U single point, 48 runs (spin-polarised): from 23 s (42 atoms, 12 k-points) to 4.0 min (70 atoms, 12 k-points) on 16 vCPUs (AMD EPYC), summing to 61 min.", "PBEsol+U single point, 4 runs (14 atoms, spin-polarised): from 9 s (48 k-points, light settings) to 17 s (4×4×4 k-mesh) on 4 vCPUs (AMD EPYC), summing to 49 s.", "PBEsol+U search for the lowest filling of the orbitals, 2 runs (14 atoms, 16 k-points, spin-polarised, light settings): 7 to 87 s each on 4 vCPUs (AMD EPYC).", "PBEsol+U relaxation, 2 runs (14 atoms, spin-polarised): 16 s (4×4×4 k-mesh, 6 steps) and 16 s (300 k-points, 2 steps) on 16 vCPUs (AMD EPYC).", "PBEsol+U single point with band energies, 2 runs (14 atoms, 300 k-points, spin-polarised): 12 s (bands at 21 k-points) and 18 s (bands at 135 k-points) on 16 vCPUs (AMD EPYC).", "PBEsol+U DFPT permittivity and Born charges with their ground state (14 atoms, 5×5×5 k-mesh, 6×6×6 k-mesh for the field's response in a reduced basis, spin-polarised): 2.9 min on 16 vCPUs (AMD EPYC).", "phono3py and FourPhonon, phonon Boltzmann transport with three-phonon scattering and randomly sampled four-phonon processes, after a fit of force constants to given forces (14 atoms, 729 three-phonon q-points): 2.0 min on 16 vCPUs (AMD EPYC).", "Together these used 18 vCPU-hours."]}}